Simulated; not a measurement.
{"title": "The binding of Al–S pairs in Ru", "host": {"structure": "hexagonal close-packed", "space_group": "P6_3/mmc (194)", "sites_in_the_supercell": 96, "its_shortest_side_Å": 10.8}, "method": "Plane-wave PAW DFT in VASP 6.6.1, at 0 K and with no zero-point energy, in one periodic supercell of the ideal crystal. The learned potential PET-MAD proposed starts, and r²SCAN relaxed them. PBEsol and RPBE are single points on those structures, scaled to each one's own volume, and might themselves prefer others. All three share r²SCAN's corrections for a denser k-mesh and for elastic images. Relaxations were at a fixed lattice, at 420 eV on a 3×3×2 shifted mesh. The pairs' began shaken, and any symmetry that they nearly ended with was then made exact. The guests' values are from final single points at 500 eV, on a 4×4×4 shifted mesh, with Gaussian smearing of 0.2 eV extrapolated to none. The denser mesh is 6×6×6 shifted, with r²SCAN's density held, so VASP warns of its stress and forces, which aren't used. The ratios of the host's axes are r²SCAN's in our DFT code, another code. The potential relaxed 30 placings of the pair, and r²SCAN 5 of those: the nearest few, and the potential's lowest. So a lower form, or a bound one further apart, can have been missed. Of the forms that the potential's lowest led to, 1 lay over 0.12 eV above r²SCAN's lowest at the relaxations' settings, and went no further. Sites are compared without the correction for images, with a replaced atom going to the bulk. No run with a guest had spin.", "definitions": "A binding energy is the total energy of the two lone guests' cells, less that of the pair's cell and the perfect one, so it's positive where they attract. It's corrected for each cell's elastic energy with its periodic images, by point dipoles in an anisotropic continuum, from r²SCAN's stresses and stiffness in all three methods. Each guest is on the site that r²SCAN found lowest for it alone, of those listed as tried, and may shift in a pair. Only the lowest place of each sort is given, and another, such as a second kind of void, can lie within 0.03 eV. The host lacks only the atoms that the guests replace. No further vacancy, antisite or third guest takes part, and nothing precipitates, though any of those may lie far lower. Spins are collinear, with no spin–orbit coupling. A relaxation volume is that by which the free crystal would swell, and a moment is that in the atom's own sphere. A guest's neighbours are the host's atoms up to 0.35 Å beyond its nearest. A lone guest's offset of under 0.1 Å from its site may only be left from a shaken start.", "lab_check": "Pairs of two substitutional guests narrowly missed one of our marks against measurements. For five first-neighbour pairs of In in Cu and Ag, measured by perturbed angular correlation (tabulated by Baumvol et al., Phys. Rev. B 22, 5115), r²SCAN's mean error is 0.032 eV, or 29% of their mean binding, where the mark was 30%. But its mean error in their differences is 78% of the mean difference, where the mark was 70%. The sign is right in those five, and in five of six others of In in Ag (measured by Sternik and Królas). The sixth, In–Mn, attracts in the lab, while r²SCAN finds next to no binding. No other host, and no non-metal guest, was checked.", "known_errors": "The cell's size is probably the largest error. Going from 108 to 256 atoms moved r²SCAN's binding energy of the closest pair by 0.004 eV (2%) for Al–Al in Cu and 0.005 (10%) for Cu–Cu in Al, but by 0.08 (48%) for Ti–O in Al, whose greatest fell by 0.06 (60%). So one of under about 0.1 eV may be the cell's, even where the methods agree. Relaxing at the coarser settings can leave 0.02 eV, which is 20% of a weak binding of 0.1 eV. In five cases, denser meshes moved r²SCAN's by up to 0.024 eV (at most 14% of a case's largest), and the other two methods', with the shared correction, by up to 0.04 (at most 42%). In two, a higher cutoff with harder datasets moved them by up to 0.008 eV (5%). Those tests moved a lone guest's relaxation volume by up to 1.3 Å³ (20%). A harder search with the same potential, from another seed, found no lower pair in 6 of 6 cases. All these tests were in Al or Cu, but for one of the self-consistent mesh in Mo. Halving the smearing moves a binding energy by 0.005 eV on average (5% of a weak one), and by up to 0.025. No second code has repeated these values.", "host's_volume_per_atom_Å³": {"r²SCAN": 13.56, "PBEsol": 13.33, "RPBE": 13.97}, "lone_guests_in_r²SCAN": {"Al": {"site": "in place of Ru", "neighbours_Å": "6 Ru at 2.67, 6 Ru at 2.73", "off_its_site_Å": 0.0, "Bader_charge": 2.0, "relaxation_volume_Å³": 0.6, "principal_elastic_dipoles_eV": [0.2, 0.2, 3.9]}, "S": {"site": "in place of Ru", "other_sites_tried_eV_above_it": {"between the sites": 2.09}, "neighbours_Å": "2 Ru at 2.36, 4 Ru at 2.54", "off_its_site_Å": 0.48, "Bader_charge": -0.54, "relaxation_volume_Å³": 1.4, "principal_elastic_dipoles_eV": [1.6, 1.9, 5.2]}}, "pairs": [{"distance_Å": 3.02, "binding_energy_eV": {"r²SCAN": 0.297, "PBEsol": 0.334, "RPBE": 0.297}, "of_which_the_corrections_eV": {"for_images": -0.001, "to_the_densest_mesh": -0.03}, "r²SCAN": {"their_sites'_distance_Å": 2.65, "shared_neighbours": 2, "change_in_relaxation_volume_Å³": 0.1, "host's_largest_move_Å": 0.07, "Al": {"neighbours_Å": "2 Ru at 2.65, 2 Ru at 2.67, 1 Ru at 2.68, 2 Ru at 2.70, 2 Ru at 2.72, 2 Ru at 2.75", "off_its_site_Å": 0.04, "Bader_charge": 1.94}, "S": {"neighbours_Å": "2 Ru at 2.35, 2 Ru at 2.52, 2 Ru at 2.57", "off_its_site_Å": 0.49, "Bader_charge": -0.56}}}, {"distance_Å": 3.08, "binding_energy_eV": {"r²SCAN": 0.296, "PBEsol": 0.332, "RPBE": 0.297}, "of_which_the_corrections_eV": {"for_images": -0.001, "to_the_densest_mesh": -0.029}, "r²SCAN": {"their_sites'_distance_Å": 2.65, "shared_neighbours": 2, "change_in_relaxation_volume_Å³": 0.1, "host's_largest_move_Å": 0.07, "Al": {"neighbours_Å": "2 Ru at 2.66, 2 Ru at 2.67, 1 Ru at 2.68, 2 Ru at 2.70, 2 Ru at 2.72, 2 Ru at 2.74", "off_its_site_Å": 0.03, "Bader_charge": 1.94}, "S": {"neighbours_Å": "2 Ru at 2.37, 2 Ru at 2.43, 2 Ru at 2.67", "off_its_site_Å": 0.49, "Bader_charge": -0.55}}}, {"distance_Å": 3.63, "binding_energy_eV": {"r²SCAN": 0.026, "PBEsol": 0.003, "RPBE": 0.02}, "of_which_the_corrections_eV": {"for_images": 0.0, "to_the_densest_mesh": -0.017}, "r²SCAN": {"their_sites'_distance_Å": 3.79, "shared_neighbours": 2, "change_in_relaxation_volume_Å³": 0.2, "host's_largest_move_Å": 0.06, "Al": {"neighbours_Å": "3 Ru at 2.65, 3 Ru at 2.67, 2 Ru at 2.71, 2 Ru at 2.73, 2 Ru at 2.77", "off_its_site_Å": 0.02, "Bader_charge": 1.99}, "S": {"neighbours_Å": "2 Ru at 2.35, 2 Ru at 2.40", "off_its_site_Å": 0.52, "Bader_charge": -0.53}}}, {"distance_Å": 3.73, "binding_energy_eV": {"r²SCAN": -0.086, "PBEsol": -0.128, "RPBE": -0.067}, "of_which_the_corrections_eV": {"for_images": 0.007, "to_the_densest_mesh": 0.002}, "r²SCAN": {"their_sites'_distance_Å": 4.27, "shared_neighbours": 3, "change_in_relaxation_volume_Å³": 0.9, "host's_largest_move_Å": 0.06, "Al": {"neighbours_Å": "3 Ru at 2.66, 3 Ru at 2.68, 6 Ru at 2.74", "off_its_site_Å": 0.02, "Bader_charge": 2.0}, "S": {"neighbours_Å": "3 Ru at 2.29", "off_its_site_Å": 0.53, "Bader_charge": -0.5}}}], "greatest_binding_energy_of_these_eV": {"r²SCAN": 0.297, "PBEsol": 0.334, "RPBE": 0.297}, "the_methods'_agreement": {"the_closest_form": "attracts in r²SCAN, PBEsol and RPBE", "each_method's_lowest_form": "attracts in r²SCAN, PBEsol and RPBE", "methods_that_prefer_another_form_than_r²SCAN's_by_over_0.02_eV": "none"}, "pairing_constant": {"about": "The number of pairs over the product of the lone guests' numbers, all three counted per host atom, in a dilute solution at equilibrium. It's summed over the listed forms that bind, each by its number of orientations, and has no vibrational or magnetic entropy, so it's good only to an order of magnitude at best. It's less sure where a lone guest rattles on its site, as F does in Cu, whose 24 orientations could as well count as one. The guests may not move fast enough to reach it.", "log10_at_100_°C": {"r²SCAN": 4.6, "PBEsol": 5.1, "RPBE": 4.6}, "log10_at_400_°C": {"r²SCAN": 2.8, "PBEsol": 3.1, "RPBE": 2.8}}, "atoms_near_r²SCAN's_lowest_pair_Å": "Al 0.00 0.00 0.00; S -1.81 -1.05 2.17; Ru -4.16 -0.81 2.14; Ru -2.78 -3.20 2.14; Ru -2.74 -0.01 4.27; Ru -1.38 -2.36 4.27; Ru -2.75 -0.01 0.01; Ru -1.38 -2.38 0.01; Ru 1.33 -0.80 -2.15; Ru -0.03 1.55 -2.15; Ru 1.34 -0.79 2.17; Ru -0.02 1.56 2.17; Ru -1.38 -0.80 -2.15; Ru 2.70 -0.01 0.00; Ru 1.35 2.34 0.00; Ru -1.39 2.33 0.02; Ru 1.32 -2.37 0.02; Ru -2.76 1.61 2.14; Ru 0.02 -3.19 2.14; Ru -0.02 -0.01 4.30; Ru -4.10 -2.37 4.29", "doubts": ["Some of these results are doubtful; see the notes after them."], "notes_on_the_results": {"doubts": ["r²SCAN's binding energy is still -0.09 eV in the farthest form, so further shells, and the guests' periodic images, may matter too."]}, "run_times": ["a reference's energy against its size, by r²SCAN in VASP (2 atoms): 155 s on 32 vCPUs (AMD EPYC).", "a reference's energy against its size, by PBEsol in VASP (2 atoms): 89 s on 32 vCPUs (AMD EPYC).", "a reference's energy against its size, by RPBE in VASP (2 atoms): 108 s on 32 vCPUs (AMD EPYC).", "a relaxation by r²SCAN at the quick settings, in VASP, 12 runs (96 to 97 atoms): 1,445 to 9,681 s each on 32 vCPUs (AMD EPYC, Intel Xeon).", "the strained host, for its stiffness, by r²SCAN in VASP, 6 runs (2 atoms): 556 to 1,048 s each on 32 vCPUs (AMD EPYC).", "tests of the perfect cell for a distortion and a moment, by r²SCAN in VASP (96 atoms): 9,716 s on 32 vCPUs (AMD EPYC).", "a single point by r²SCAN at the final settings, and on a denser mesh with its density held, in VASP, 8 runs (96 to 97 atoms): 3,997 to 19,740 s each on 32 vCPUs (AMD EPYC, Intel Xeon).", "a search with the learned potential PET-MAD, 6 runs: 35 to 129 s each on 8 vCPUs (AMD EPYC, Intel Xeon).", "a single point by PBEsol at the final settings, in VASP, 7 runs (96 atoms): 813 to 3,211 s each on 32 vCPUs (AMD EPYC, Intel Xeon).", "a single point by RPBE at the final settings, in VASP, 7 runs (96 atoms): 623 to 5,238 s each on 32 vCPUs (AMD EPYC, Intel Xeon)."]}